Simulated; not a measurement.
{"formula": "Rb2CaCdBr6", "space_group": "P2_1/c", "property": "spin–orbit splittings at the band edges", "method": {"name": "r²SCAN with spin–orbit coupling", "program": "dft", "known_error": "In our tests on 11 semiconductors with no atom heavier than tellurium, r²SCAN's split-off energies were typically 5% under the measured ones (in Carrier and Wei, arXiv:cond-mat/0403409), while its gaps are usually too narrow, and its spin splittings have had only one test against measurement (Sakano et al., arXiv:1205.3005)."}, "notes": ["The bands, and so the gap, were made self-consistent with spin–orbit coupling, with no atom moved.", "The crystal has an inversion, which with time reversal keeps every level twofold, so no band's spins are split.", "Coordinates of k are in the reciprocal axes of the conventional cell.", "The remaining notes are on the crystal's structure and ground state.", "The gap of a halide in r²SCAN+rVV10 is typically 25 to 35% too narrow, by our tests."], "structure": {"cell": {"a": 7.579, "b": 7.88, "c": 13.331, "beta": 124.41}, "sites": [["Rb", "4e", 0.2729, 0.068, 0.7511], ["Ca", "2a", 0, 0, 0], ["Cd", "2d", 0.5, 0, 0.5], ["Br", "4e", 0.1786, 0.0062, 0.2546], ["Br", "4e", 0.2385, 0.6949, 0.0378], ["Br", "4e", 0.3458, 0.204, 0.0378]], "relaxed_in": "r²SCAN+rVV10", "starting_structure": "a calculated one from the Alexandria database"}, "values": {"r²SCAN_gap_without_the_coupling_eV": 3.97, "r²SCAN_gap_with_the_coupling_eV": 3.86, "valence_top_at": "zone-boundary point k = (0, 0.5, 0.5)", "conduction_bottom_at": "Γ", "valence_spin_splitting_meV": 0, "valence_spin_splitting_coefficient_α_eV_Å": 0, "conduction_spin_splitting_meV": 0, "conduction_spin_splitting_coefficient_α_eV_Å": 0}, "ground_state": {"method": "r²SCAN+rVV10", "program": "dft", "energy_above_hull_meV_per_atom": 20, "magnetic_order": "none"}, "notes_on_the_results": {"notes": ["Without the coupling, neither edge is a threefold level that lies clear of the other bands, so no split-off energy is given."]}, "run_times": {"this_property": ["r²SCAN single point (20 atoms, 18 k-points): 8 s on 4 vCPUs (AMD EPYC).", "r²SCAN single point (20 atoms, 75 k-points): 16 s on 16 vCPUs (Intel Xeon).", "r²SCAN single point with band energies, 2 runs (20 atoms, 18 k-points): 17 s (bands at 36 k-points) and 34 s (bands at 69 k-points) on 16 vCPUs (Intel Xeon).", "r²SCAN+SOC single point with band energies (20 atoms, 18 k-points, with a search for the band edges over many further k-points): 43 s on 16 vCPUs (Intel Xeon).", "Together these used 30 vCPU-minutes."]}}